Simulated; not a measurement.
{"material": "amorphous SiO₂/largely crystalline HfO₂ with an oxide layer of 50% Lu and 50% Pa", "family": "dipole layers between amorphous silica and largely crystalline hafnia", "design": {"dopant": "Lu", "codopant": "Pa", "share": 50}, "added_cations_1e14_per_cm2": {"Lu": 3.63, "Pa": 3.63}, "method": "Learned potentials made this structure. NEP89 quenched the two films, and PET-MAD relaxed them, and then, with every mass set to 25 u, melted the middle of the stack at 5000 K, held it at 3200 K for 4.5 ps, cooled it to 1400 K in 9 ps and then to 100 K, and relaxed it. r²SCAN at 500 eV (PAW, Γ point, dipole correction) then relaxed it for up to 12 steps, towards 0.12 eV/Å. Atoms tagged 0 stayed where the potentials put them, and those tagged 2 moved as one body. The undoped stacks' and crystalline oxides' values were calculated beforehand in the DFT code, with the same PAW files. A threshold shift is the vacuum step of a blank, which is the same stack with a layer of HfO₂, less this stack's.", "check_against_measurements": "This method missed its check: for six elements, differences between mean shifts were 0.32 V off, where 0.25 was allowed and predicting no change gives 0.44. That supports a large change's direction, and not its size. The other quantities are unchecked. No measured shift was compared for Lu. No measured shift was compared for Pa.", "limits": "There is no silicon channel, gate metal or fixed charge, and the layer was put at the interface by hand. The potentials have no explicit long-range electrostatics. PET-MAD's energies favour large dipoles more than r²SCAN's do, so it probably exaggerates differences between layers. The slab's free faces can set its gap. The melt's height is fixed by an assumed volume for each oxide, which the added thickness mostly repeats.", "note": "This is one small glass. Its step scatters from glass to glass by 0.6 to 1.2 V, depending on the layer, so only the mean of many is a prediction. A state's shares are as the DFT code divides it among the atoms, and another division would give other shares.", "zero_of_the_shifts": "The blank only adds HfO₂ to HfO₂, which should shift nothing, yet its vacuum step lies 0.26 ± 0.05 V from that of the stack with no layer, for an unknown cause. So the zero of these shifts is unsure by about that much, and those from the blank were mostly more negative than the measured ones.", "threshold_shift_of_all_cells_V": {"mean": 0.011, "standard_error": 0.061, "cells": 128, "mean_from_the_stack_with_no_layer": 0.276}, "r2SCAN": {"vacuum_step_hafnia_less_silica_eV": -2.239, "slab_gap_eV": 2.427, "highest_filled_state_shares": {"Si": 0.04, "O": 0.94, "Hf": 0.0, "Pa": 0.0, "Lu": 0.02}, "lowest_empty_state_shares": {"Si": 0.0, "O": 0.12, "Hf": 0.01, "Pa": 0.87, "Lu": 0.0}, "threshold_shift_V": 0.147, "largest_force_left_eV_per_angstrom": 0.607, "dopants": {"Lu": {"effective_coordination_number": 5.09, "oxygen_bond_angstrom": 2.192, "share_of_its_oxygens_on_Si": 0.62, "share_of_its_oxygens_on_Hf": 0.48}, "Pa": {"effective_coordination_number": 4.76, "oxygen_bond_angstrom": 2.146, "share_of_its_oxygens_on_Si": 0.39, "share_of_its_oxygens_on_Hf": 0.44}}, "Si_O_Si_bridges": 39, "oxygens_on_one_Si": 18, "O_O_bonds": 0}, "structure_from_the_learned_potentials": {"cell_angstrom": [10.5, 10.5, 29.0], "elements": "Si O Si Si Si O O O O Si O O Si O O O O O Si O O Si O O Si Si O Si O Si O O O O Si O O Si O Si O O O Si Si O Si Si Si O Si O O O Si O O O O O O O O Si O O O O O Si O O O Hf Hf Hf Hf Hf Hf O Hf O Hf O O O O O Hf Hf O O O O Hf O O O Hf O O O O O Hf O O O O Hf Hf Hf Hf O O O O O O O O Hf O Hf O O O Hf O O O O Hf O O O O Hf O Hf O O Hf O Pa O Pa Lu O O Pa O O O Lu Lu O O O O O Pa O O O O Lu O", "tags": "111101100011101111100011001001100010010001111001001111000110010000110111121221211111212122211222211112121211212212112211112112211122112222221222111111111111111111111111", "positions_angstrom": [[9.434, 8.513, 11.857], [9.96, 10.063, 11.702], [5.558, 8.75, 11.1], [2.649, 7.903, 9.179], [8.864, 7.868, 6.215], [0.405, 7.596, 15.553], [2.12, 7.826, 10.652], [5.533, 2.681, 6.552], [7.373, 4.471, 5.912], [2.384, 2.802, 8.768], [2.611, 9.279, 16.488], [9.184, 3.903, 10.133], [5.108, 5.869, 11.573], [10.433, 10.126, 8.443], [3.261, 9.389, 8.927], [8.892, 1.132, 9.724], [8.998, 8.086, 10.332], [3.257, 1.598, 9.524], [7.88, 7.55, 9.303], [9.747, 3.645, 5.264], [7.304, 3.575, 8.357], [9.928, 2.061, 5.644], [6.421, 6.067, 12.437], [4.397, 0.064, 14.652], [4.35, 5.27, 8.672], [6.373, 3.944, 7.063], [4.518, 7.466, 11.404], [0.784, 9.171, 7.431], [3.167, 4.187, 8.553], [0.37, 5.922, 12.704], [0.608, 4.779, 11.599], [6.188, 0.344, 5.534], [8.029, 0.079, 7.379], [1.421, 7.861, 8.117], [0.07, 3.478, 10.814], [2.064, 2.247, 7.305], [4.922, 0.519, 7.886], [9.139, 0.953, 11.348], [10.311, 8.581, 6.294], [8.949, 4.845, 6.045], [3.718, 6.763, 8.752], [1.721, 6.115, 13.6], [0.213, 7.497, 12.206], [8.465, 4.577, 8.891], [4.087, 0.217, 9.24], [1.906, 10.106, 6.748], [2.13, 1.106, 6.171], [8.504, 1.927, 15.337], [5.07, 1.144, 6.386], [5.334, 5.141, 7.404], [3.832, 3.501, 13.02], [6.021, 9.107, 12.592], [4.928, 10.224, 10.588], [7.794, 5.944, 9.407], [7.746, 10.481, 5.773], [3.649, 1.097, 5.588], [9.071, 6.394, 5.54], [5.147, 5.15, 10.102], [7.77, 1.069, 12.11], [9.815, 1.931, 7.273], [0.899, 1.515, 5.173], [5.122, 2.623, 12.82], [9.45, 4.824, 7.602], [9.256, 0.728, 8.212], [8.181, 7.773, 7.7], [7.981, 8.925, 5.334], [2.489, 2.678, 12.521], [10.252, 2.171, 11.757], [8.751, 1.072, 5.056], [3.32, 9.448, 14.994], [6.504, 8.235, 9.866], [1.087, 3.072, 9.646], [8.086, 6.227, 15.722], [7.044, 9.097, 23.515], [7.12, 10.105, 16.474], [8.794, 6.513, 22.416], [5.291, 1.261, 22.413], [1.84, 1.915, 18.25], [5.292, 6.51, 22.417], [6.023, 8.563, 15.991], [7.036, 4.827, 19.85], [10.494, 8.493, 18.199], [8.995, 2.246, 18.714], [5.345, 6.273, 20.243], [1.791, 10.392, 23.884], [8.808, 3.764, 20.16], [0.047, 5.104, 21.936], [9.569, 5.627, 13.585], [0.043, 9.099, 23.515], [1.792, 6.511, 22.42], [0.039, 10.353, 21.931], [8.594, 1.004, 20.191], [7.29, 3.397, 18.237], [3.54, 10.348, 21.929], [0.043, 3.847, 23.517], [7.044, 2.374, 22.125], [1.79, 2.698, 23.941], [3.64, 7.887, 14.516], [10.452, 4.96, 19.754], [9.87, 5.799, 17.983], [8.792, 6.283, 20.271], [8.794, 7.948, 23.943], [0.294, 3.255, 18.656], [5.292, 10.389, 23.886], [5.147, 2.36, 18.448], [0.044, 7.63, 22.125], [3.138, 3.416, 18.714], [9.751, 1.309, 14.506], [8.79, 10.39, 23.89], [6.951, 10.109, 19.822], [8.794, 1.262, 22.415], [3.543, 9.097, 23.514], [8.808, 7.514, 18.642], [1.792, 7.951, 23.944], [5.318, 3.766, 19.901], [0.489, 3.662, 14.722], [7.044, 10.347, 21.93], [3.542, 7.623, 22.128], [8.917, 9.395, 16.017], [6.52, 0.735, 18.107], [7.023, 6.031, 18.141], [6.82, 4.62, 16.491], [0.042, 2.381, 22.122], [3.558, 10.165, 19.878], [8.848, 8.942, 20.132], [7.044, 7.624, 22.126], [8.79, 5.139, 23.887], [3.666, 5.155, 19.662], [7.33, 8.808, 18.189], [8.471, 8.304, 13.092], [5.293, 2.697, 23.94], [3.539, 5.096, 21.934], [0.243, 9.819, 19.872], [0.151, 0.598, 18.328], [7.04, 5.098, 21.932], [3.542, 2.374, 22.126], [5.29, 5.139, 23.89], [3.541, 3.846, 23.517], [8.794, 2.698, 23.943], [1.79, 1.263, 22.412], [1.811, 1.044, 20.234], [5.293, 7.948, 23.94], [7.043, 3.845, 23.515], [1.792, 5.14, 23.896], [10.098, 5.573, 15.647], [3.905, 6.119, 17.842], [3.409, 5.657, 15.598], [6.876, 7.379, 14.024], [5.16, 8.995, 19.538], [2.009, 8.944, 19.889], [1.31, 1.961, 14.158], [1.915, 9.807, 14.067], [1.779, 5.793, 20.165], [1.586, 1.464, 16.268], [5.475, 7.576, 17.94], [2.374, 7.974, 12.671], [5.33, 0.995, 20.33], [3.972, 5.035, 12.425], [1.675, 5.249, 16.45], [8.737, 1.465, 16.873], [3.361, 3.718, 14.602], [0.46, 9.532, 16.253], [7.145, 1.053, 14.975], [5.182, 3.505, 16.813], [3.644, 0.897, 18.253], [8.197, 3.533, 15.43], [5.964, 0.762, 13.144], [5.503, 5.787, 15.388]]}, "structure_after_r2SCAN": {"cell_angstrom": [10.5, 10.5, 29.0], "elements": "Si O Si Si Si O O O O Si O O Si O O O O O Si O O Si O O Si Si O Si O Si O O O O Si O O Si O Si O O O Si Si O Si Si Si O Si O O O Si O O O O O O O O Si O O O O O Si O O O Hf Hf Hf Hf Hf Hf O Hf O Hf O O O O O Hf Hf O O O O Hf O O O Hf O O O O O Hf O O O O Hf Hf Hf Hf O O O O O O O O Hf O Hf O O O Hf O O O O Hf O O O O Hf O Hf O O Hf O Pa O Pa Lu O O Pa O O O Lu Lu O O O O O Pa O O O O Lu O", "tags": "111101100011101111100011001001100010010001111001001111000110010000110111121221211111212122211222211112121211212212112211112112211122112222221222111111111111111111111111", "positions_angstrom": [[9.487, 8.644, 11.738], [10.058, 10.174, 11.594], [5.558, 8.736, 11.048], [2.673, 7.927, 9.143], [8.864, 7.868, 6.215], [0.457, 7.832, 15.169], [2.212, 7.91, 10.64], [5.533, 2.681, 6.552], [7.373, 4.471, 5.912], [2.384, 2.802, 8.768], [2.562, 9.416, 16.345], [9.145, 3.915, 10.134], [5.2, 5.891, 11.516], [10.433, 10.126, 8.443], [3.281, 9.402, 8.875], [8.906, 1.199, 9.703], [8.945, 8.209, 10.269], [3.251, 1.604, 9.539], [7.855, 7.568, 9.272], [9.747, 3.645, 5.264], [7.304, 3.575, 8.357], [9.928, 2.061, 5.644], [6.582, 6.096, 12.241], [4.858, -0.107, 15.002], [4.35, 5.27, 8.672], [6.373, 3.944, 7.063], [4.553, 7.446, 11.406], [0.784, 9.171, 7.431], [3.167, 4.187, 8.553], [0.408, 6.036, 12.405], [0.697, 4.926, 11.288], [6.188, 0.344, 5.534], [8.029, 0.079, 7.379], [1.421, 7.861, 8.117], [0.082, 3.547, 10.71], [2.064, 2.247, 7.305], [4.922, 0.519, 7.886], [9.22, 1.056, 11.3], [10.311, 8.581, 6.294], [8.949, 4.845, 6.045], [3.718, 6.763, 8.752], [1.692, 6.146, 13.414], [0.257, 7.621, 12.006], [8.45, 4.594, 8.879], [4.082, 0.231, 9.229], [1.906, 10.106, 6.748], [2.13, 1.106, 6.171], [8.665, 1.852, 15.064], [5.07, 1.144, 6.386], [5.334, 5.141, 7.404], [3.873, 3.483, 12.82], [6.089, 9.085, 12.521], [4.917, 10.22, 10.59], [7.804, 5.966, 9.418], [7.746, 10.481, 5.773], [3.649, 1.097, 5.588], [9.071, 6.394, 5.54], [5.153, 5.12, 10.09], [7.857, 1.166, 12.075], [9.815, 1.931, 7.273], [0.899, 1.515, 5.173], [5.089, 2.512, 12.619], [9.45, 4.824, 7.602], [9.256, 0.728, 8.212], [8.181, 7.773, 7.7], [7.981, 8.925, 5.334], [2.493, 2.841, 12.226], [10.304, 2.287, 11.739], [8.751, 1.072, 5.056], [3.494, 9.472, 14.984], [6.451, 8.231, 9.787], [1.028, 3.025, 9.55], [8.34, 6.167, 15.513], [7.242, 9.151, 23.192], [6.918, 9.992, 16.145], [8.992, 6.567, 22.093], [5.49, 1.315, 22.09], [2.038, 1.958, 17.947], [5.49, 6.565, 22.094], [6.176, 8.197, 15.846], [7.256, 4.847, 19.54], [10.651, 8.584, 17.873], [9.24, 2.308, 18.416], [5.534, 6.318, 19.922], [1.989, 10.446, 23.561], [9.026, 3.833, 19.83], [0.245, 5.158, 21.614], [9.629, 5.691, 13.305], [0.241, 9.154, 23.193], [1.99, 6.565, 22.097], [0.238, 10.408, 21.608], [8.784, 1.062, 19.871], [7.482, 3.403, 17.924], [3.739, 10.403, 21.606], [0.241, 3.902, 23.194], [7.242, 2.428, 21.802], [1.988, 2.752, 23.618], [3.703, 7.884, 14.51], [10.657, 5.056, 19.411], [10.114, 5.902, 17.658], [8.999, 6.358, 19.937], [8.992, 8.003, 23.62], [0.536, 3.33, 18.373], [5.49, 10.444, 23.563], [5.331, 2.402, 18.147], [0.242, 7.684, 21.802], [3.339, 3.441, 18.426], [9.965, 1.181, 14.306], [8.989, 10.444, 23.567], [7.13, 10.188, 19.504], [8.992, 1.316, 22.092], [3.741, 9.152, 23.191], [8.966, 7.584, 18.286], [1.991, 8.005, 23.621], [5.53, 3.807, 19.598], [0.506, 3.723, 14.586], [7.243, 10.402, 21.607], [3.74, 7.678, 21.805], [8.875, 9.441, 15.912], [6.629, 0.752, 17.752], [7.24, 6.048, 17.864], [7.086, 4.601, 16.17], [0.24, 2.436, 21.8], [3.724, 10.208, 19.569], [9.023, 8.986, 19.806], [7.242, 7.678, 21.803], [8.988, 5.194, 23.564], [3.851, 5.144, 19.387], [7.404, 8.843, 17.958], [8.584, 8.487, 13.023], [5.491, 2.752, 23.617], [3.737, 5.151, 21.611], [0.418, 9.844, 19.572], [0.355, 0.65, 18.044], [7.238, 5.152, 21.609], [3.74, 2.429, 21.803], [5.489, 5.193, 23.567], [3.739, 3.9, 23.194], [8.992, 2.753, 23.62], [1.988, 1.317, 22.089], [2.008, 1.096, 19.925], [5.491, 8.003, 23.617], [7.241, 3.9, 23.192], [1.991, 5.195, 23.573], [10.427, 5.746, 15.304], [4.123, 6.073, 17.574], [3.766, 5.574, 15.399], [7.106, 7.298, 13.877], [5.326, 9.058, 19.39], [2.181, 8.98, 19.631], [1.443, 2.089, 13.932], [2.37, 10.054, 13.843], [1.984, 5.837, 19.859], [1.735, 1.575, 15.975], [5.619, 7.534, 17.921], [2.448, 8.054, 12.649], [5.517, 1.088, 20.005], [4.142, 5.052, 12.468], [1.97, 5.412, 16.127], [9.027, 1.576, 16.608], [3.364, 3.585, 14.398], [0.41, 9.73, 16.007], [7.315, 0.97, 14.758], [5.324, 3.615, 16.524], [3.836, 0.943, 17.934], [8.238, 3.427, 15.029], [6.064, 0.719, 12.984], [5.762, 5.64, 14.984]]}, "run_times": ["melt and quench of 2 cells with the learned potential PET-MAD, 64 runs (168 atoms): 2,762 to 5,632 s each on 4 vCPUs (AMD EPYC, Intel Xeon).", "r²SCAN relaxation, 128 runs (168 atoms): 359 to 2,607 s each on 16 vCPUs (AMD EPYC, Intel Xeon).", "HSE06 single point, 4 runs (168 atoms): 468 to 1,078 s each on 16 vCPUs (AMD EPYC, Intel Xeon)."]}